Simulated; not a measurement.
{"formula": "C4H14Cl4CuN2", "space_group": "P2_1/c", "property": "orbital make-up of the electronic states", "method": {"name": "r²SCAN+rVV10, with Löwdin's projections of the states", "program": "our DFT code", "known_error": "In our tests on 61 crystals, our DFT code and VASP agreed within 0.05 eV on a centre and 1 point on a share nine times in ten, but another choice of orbitals often changes a share by 10 to 60% of itself, and typically moves a centre by 0.1 eV, or by 0.3 for an early metal's d and 0.7 for a metal's p."}, "notes": ["Our DFT code projects the states on free atoms' orbitals, made orthogonal by Löwdin's method, and our own script averages over energy, so counts and shares are approximate.", "A shell's centre is the mean energy of the middle 80% of its filled states, over all its element's atoms, and its marks are the means around their 10% and 90% points. Its count includes its share of the bonds, so a formally empty shell has one too.", "What a shell has below the lowest energy that is counted, as in the 2s bands of N, O and F, is left out, so its count can be short.", "Energies are from the valence-band top, and states are counted down to −12 eV. A shell may have gaps between its marks, so its centre is a mean and needn't be a level. Weight in a distant band can pull a mark far out, and the centre too.", "The shares of the highest filled and the lowest empty state are means over any states that are degenerate with them. Those within 0.3 eV can differ, since a flatter band nearby can outweigh that state.", "The rest of the states lies in shells that aren't named, such as most elements' outer s, or in no orbital, as between the atoms. Most metals' empty p shells aren't projected on, so their neighbours' counts and shares take in part of that weight.", "The remaining notes are on the crystal's structure and ground state.", "r²SCAN binds monovalent Cu in halides too weakly against divalent Cu and the metal, by 0.3 to 0.5 eV for each Cu atom in our tests against measurement. So it makes the real CuCl, CuBr and CuI unstable, and halides with less Cu too stable.", "Without a U, the gap in r²SCAN+rVV10 of a compound with moments on an open d shell can be several times too narrow.", "r²SCAN+rVV10 can choose the wrong magnetic order, or give one to a crystal that really has none."], "caution": "The crystal's structure or ground state is in some doubt; see the notes after the results.", "values": {"filled_shells": {"N 2p": {"electrons_per_atom": 3.9, "centre_eV": -7.9, "lower_mark_eV": -9.5, "upper_mark_eV": -4.6}, "H 1s": {"electrons_per_atom": 0.6, "centre_eV": -6.05, "lower_mark_eV": -9.8, "upper_mark_eV": -2.9}, "Cu 3d": {"electrons_per_atom": 9.4, "centre_eV": -2.05, "lower_mark_eV": -3.7, "upper_mark_eV": -0.8}, "C 2p": {"electrons_per_atom": 3.0, "centre_eV": -5.05, "lower_mark_eV": -8.9, "upper_mark_eV": -2.8}, "Cl 3p": {"electrons_per_atom": 5.6, "centre_eV": -1.95, "lower_mark_eV": -3.8, "upper_mark_eV": -0.8}}, "shares_within_0.3_eV_of_the_valence_band_top_percent": {"Cl 3p": 70, "Cu 3d": 28, "the rest": 2}, "shares_within_0.3_eV_of_the_conduction_band_bottom_percent": {"Cu 3d": 52, "Cl 3p": 45, "the rest": 3}, "shares_of_the_highest_filled_state_percent": {"Cl 3p": 68, "Cu 3d": 31, "the rest": 1}, "shares_of_the_lowest_empty_state_percent": {"Cu 3d": 52, "Cl 3p": 44, "C 2p": 1, "the rest": 3}, "other_spins_edge_below_the_valence_band_top_eV": 0.53, "other_spins_edge_above_the_conduction_band_bottom_eV": 3.76, "top_and_bottom_have_opposite_spins": true}, "structure": {"cell": {"a": 9.113, "b": 7.496, "c": 7.492, "beta": 103.67}, "sites": [["N", "4e", 0.2227, 0.0401, 0.566], ["H", "4e", 0.1528, 0.0488, 0.6553], ["H", "4e", 0.1631, 0.5213, 0.9476], ["H", "4e", 0.2451, 0.1707, 0.5364], ["H", "4e", 0.3195, 0.6939, 0.1838], ["H", "4e", 0.4003, 0.6463, 0.892], ["H", "4e", 0.4171, 0.002, 0.7768], ["H", "4e", 0.4495, 0.1832, 0.4159], ["Cu", "2a", 0, 0, 0], ["C", "4e", 0.3608, 0.5651, 0.15], ["C", "4e", 0.4637, 0.5868, 0.0202], ["Cl", "4e", 0.0329, 0.7096, 0.7323], ["Cl", "4e", 0.255, 0.0388, 0.0562]], "relaxed_in": "r²SCAN+rVV10", "starting_structure": "a measured one from the Crystallography Open Database"}, "ground_state": {"method": "r²SCAN+rVV10", "program": "our DFT code", "energy_above_hull_meV_per_atom": 46, "magnetic_order": "ferromagnetic", "kind_of_order_is_decided_in_this_method": false}, "notes_on_the_results": {"notes": ["The remaining notes are on the crystal's structure and ground state.", "The magnetic order is undecided, since the lowest states are too close to rank with confidence."]}, "run_times": {"this_property": ["Our DFT code, r²SCAN+rVV10 single point with density of states (50 atoms, 48 k-points, 448-point k-mesh for the density of states, spin-polarised): 2.5 min on 16 vCPUs (AMD EPYC)."]}}